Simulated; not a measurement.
{"formula": "La4TcCl5", "space_group": "C2/m", "property": "band gap", "method": {"name": "HSE06, without phonons or spin–orbit coupling", "program": "dft", "known_error": "In our tests HSE06 and r²SCAN disagreed on which magnets are half-metals, as on Co₂MnSi and Co₂FeSi, and we have no test of one spin's gap against measurement."}, "notes": ["HSE06 exaggerates a metal's splitting of the spins, and can make a half-metal of one that really has no such gap, or no moments.", "The calculation keeps the crystal's symmetry, so it could miss a gap that needs orbitals or charges to order, or atoms to pair.", "An atomic sphere holds only a third to three quarters of a 4d or 5d ion's spin.", "The remaining notes are on the crystal's structure and ground state.", "Without a U, r²SCAN+rVV10 can turn an insulating oxide or halide with moments into a metal.", "r²SCAN+rVV10 can give a metal moments that are too large, or that the real one lacks, and can choose the wrong order."], "caution": "The crystal's structure or ground state is in some doubt; see the notes after the results.", "values": {"band_gap_eV": 0.0, "gap_of_one_spin_eV": 0.54, "sizes_of_the_largest_moments_within_atomic_spheres_μB": {"Tc": 0.33}}, "structure": {"cell": {"a": 17.89, "b": 4.207, "c": 8.725, "beta": 114.32}, "sites": [["La", "4i", 0.1542, 0, 0.0676], ["La", "4i", 0.4688, 0, 0.7309], ["Tc", "2a", 0, 0, 0], ["Cl", "2c", 0, 0, 0.5], ["Cl", "4i", 0.3477, 0, 0.1738], ["Cl", "4i", 0.2985, 0, 0.6783]], "relaxed_in": "r²SCAN+rVV10", "starting_structure": "a calculated one from the Alexandria database"}, "ground_state": {"method": "r²SCAN+rVV10", "program": "dft", "energy_above_hull_meV_per_atom": 34, "band_gap_eV": 0.0, "magnetic_order": "ferromagnetic", "kind_of_order_is_decided_in_this_method": false}, "notes_on_the_results": {"notes": ["It is a half-metal in HSE06: the majority spin has a gap of 0.54 eV, with the Fermi level about 0.2 eV above the gap's lower edge.", "Most of the net moment is lost in this run of HSE06.", "In r²SCAN+rVV10 it isn't a half-metal.", "The remaining notes are on the crystal's structure and ground state.", "The crystal's relaxation moved far from the starting structure.", "The magnetic order is undecided, since the lowest states are too close to rank with confidence."]}, "run_times": {"this_property": ["HSE06 single point with band energies (10 atoms, 60 k-points, bands at 12 k-points, spin-polarised): 2.4 min on 16 vCPUs (Intel Xeon).", "HSE06 single point with band energies (10 atoms, 60 k-points, bands at 12 k-points, spin-polarised): 84 s on 32 vCPUs (Intel Xeon).", "PBEsol+U single point, 6 runs (10 atoms, 10 k-points, spin-polarised): 13 to 19 s each on 4 vCPUs (Intel Xeon), summing to 1.7 min.", "PBEsol+U search for the lowest filling of the orbitals (10 atoms, 10 k-points, spin-polarised, light settings): 96 s on 4 vCPUs (Intel Xeon).", "Together these used 97 vCPU-minutes."]}}